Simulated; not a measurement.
{"formula": "TaFe4Ru", "space_group": "F-43m", "property": "orbital make-up of the electronic states", "method": {"name": "r²SCAN, with Löwdin's projections of the states", "program": "our DFT code", "known_error": "In our tests on 61 crystals, our DFT code and VASP agreed within 0.05 eV on a centre and 1 point on a share nine times in ten, but another choice of orbitals often changes a share by 10 to 60% of itself, and typically moves a centre by 0.1 eV, or by 0.3 for an early metal's d and 0.7 for a metal's p."}, "notes": ["Our DFT code projects the states on free atoms' orbitals, made orthogonal by Löwdin's method, and our own script averages over energy, so counts and shares are approximate.", "A shell's centre is the mean energy of the middle 80% of its filled states, over all its element's atoms, and its marks are the means around their 10% and 90% points. Its count includes its share of the bonds, so a formally empty shell has one too.", "Energies are from the Fermi level, and states are counted down to −12 eV, or −17 for Ta 5d. A shell may have gaps between its marks, so its centre is a mean and needn't be a level. Weight in a distant band can pull a mark far out, and the centre too.", "Densities of states are of both spins, and are converged to about 5%, except beside narrow peaks and in dips. Those at the Fermi level are averaged over about 0.1 eV, so beside a steep edge they take in its tail.", "The rest of the states lies in shells that aren't named, such as most elements' outer s, or in no orbital, as between the atoms. Most metals' empty p shells aren't projected on, so their neighbours' counts and shares take in part of that weight.", "These states are calculated without spin–orbit coupling, which would split Ta 5d.", "The remaining notes are on the crystal's structure and ground state.", "r²SCAN puts the magnetic metals Cr, Fe and Co too low in energy beside many of their compounds, so one that has been made can seem unstable, most of all where that element is among its competing phases.", "The magnetic orders were compared without spin–orbit coupling, which is strong on Ru, and can change which is lowest.", "r²SCAN can give a metal moments that are too large, or that the real one lacks, and can choose the wrong order."], "values": {"filled_shells": {"Ta 5d": {"electrons_per_atom": 4.0, "centre_eV": -2.79, "lower_mark_eV": -5.1, "upper_mark_eV": -0.8}, "Fe 3d": {"electrons_per_atom": 6.7, "centre_eV": -2.8, "lower_mark_eV": -4.8, "upper_mark_eV": -1.1}, "Ru 4d": {"electrons_per_atom": 7.3, "centre_eV": -2.66, "lower_mark_eV": -4.8, "upper_mark_eV": -1.0}}, "states_at_the_fermi_level_per_eV_per_atom": 0.77, "mean_states_per_eV_per_atom_in_ranges_from_the_fermi_level": {"−1.5 to 0 eV": 1.01, "−0.3 to 0 eV": 0.68, "0 to 0.3 eV": 0.99, "0 to 1.5 eV": 0.75}, "shares_at_the_fermi_level_percent": {"Fe 3d": 54, "Ru 4d": 19, "Ta 5d": 17, "the rest": 10}, "states_at_the_fermi_level_per_eV_per_atom_of_its_element": {"Ta 5d": 0.8, "Fe 3d": 0.62, "Ru 4d": 0.86}}, "structure": {"cell": {"a": 6.791}, "sites": [["Ta", "4a", 0, 0, 0], ["Fe", "16e", 0.6248, 0.6248, 0.6248], ["Ru", "4c", 0.25, 0.25, 0.25]], "relaxed_in": "r²SCAN", "starting_structure": "a calculated one from the Alexandria database"}, "ground_state": {"method": "r²SCAN", "program": "our DFT code", "energy_above_hull_meV_per_atom": 80, "magnetic_order": "ferromagnetic"}, "notes_on_the_results": {"notes": ["Within 1.5 eV of the Fermi level the density of states, per eV and atom and averaged over about 0.1 eV, is highest (2.32) at −1.45 eV. It stays above half of that from −2.73 to −0.98 eV, which reaches beyond those 1.5 eV. Within 1.5 eV of the Fermi level it is lowest (0.38) at −0.60 eV."]}, "run_times": {"this_property": ["Our DFT code, r²SCAN single point with density of states (6 atoms, 9×9×9 k-mesh, 17×17×17 k-mesh for the density of states, spin-polarised): 2.4 min on 4 vCPUs (AMD EPYC)."]}}